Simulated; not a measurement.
{"formula": "Ca2NF", "space_group": "Fd-3m", "property": "point defect", "of": {"defect": "O on N's site"}, "method": {"name": "HSE06 supercell at one k-point, with the atoms held where r²SCAN left them after a search in PBEsol, and corrected for its size", "program": "VASP 6.6.1, with our DFT code for the band gap and the permittivities, and pydefect 0.10.1 for the correction", "known_error": "Twenty donors' levels were 0.13 eV from measured ones on average, but the eight deeper than 0.1 eV were 0.3 off and the worst 1.2."}, "notes": ["Charges from +1 to −1 were calculated, in a supercell of 64 atoms whose images lie 9.9 Å apart. There, at one mean-value k-point, away from Γ, VASP relaxed eleven defect structures with PBEsol, and then, with r²SCAN, the best at each charge that the defect held. A relaxation stops, often at its first step in the second functional, once it is predicted to gain under 4 meV more in the first or 8 meV in the second, and that gain is counted. One that runs out of steps may have up to 50 meV left. The size correction (after Kumagai and Oba) uses a static permittivity of 17.0.", "Only the nearest neighbours are listed, so longer bonds may be left out.", "The remaining notes are on the crystal's structure and ground state.", "The gap in r²SCAN is typically 20 to 30% too narrow, by our tests."], "caution": "Some of these results are doubtful; see the notes after them.", "structure": {"origin_choice": 2, "cell": {"a": 9.93}, "sites": [["Ca", "32e", 0.2396, 0.2396, 0.2396], ["N", "16c", 0, 0, 0], ["F", "16d", 0.5, 0.5, 0.5]], "relaxed_in": "r²SCAN", "starting_structure": "a calculated one from the Open Quantum Materials Database"}, "values": {"host_band_gap_eV": 3.0, "stable_charges": [1, -1], "further_charges_may_be_stable": true, "transition_levels": [{"charges": "+1/-1", "above_valence_band_eV": 2.19, "below_conduction_band_eV": 0.8}]}, "ground_state": {"method": "r²SCAN", "program": "our DFT code", "energy_above_hull_meV_per_atom": 0, "magnetic_order": "none"}, "notes_on_the_results": {"notes": ["VASP then ran HSE06 on three of the defect's structures and on the perfect cell, with the atoms held. Those are the states that were stable in r²SCAN or might become so, and the hybrid hasn't tested any other charge. The valence-band top is the perfect cell's highest level, moved by r²SCAN's step from its k-point to the true top, and the gap of 3.0 eV is HSE06's by our DFT code.", "As the Fermi level rises through the gap, the defect's charge goes from +1 to −1. (+1/−1) lies 2.19 eV above the valence-band top and 0.80 eV below the conduction-band bottom. It takes more than one electron at once, but there the charge 0 lies 0.09 eV higher, so near that a negative U isn't shown.", "Counting from the valence-band top, the study from r²SCAN's energies, in the same gap, has (+1/−1) at 2.25 eV.", "At a charge of +1, it has 6 Ca at 2.42 Å, where N had 6 Ca at 2.38 Å. At a charge of −1, it has 6 Ca at 2.37 to 2.44 Å, where N had 6 Ca at 2.38 Å, and 2 F atoms have moved 2.0 to 2.1 Å off their sites.", "HSE06 often makes so wide a gap too narrow, by a few tenths of an eV or, in the widest, by over 2 eV, so levels may lie further from one edge or both than is given, and one just inside the true gap may be missed.", "Another form of this crystal is 4 meV per atom lower, so this one may be unstable to a distortion that this supercell can't hold."]}, "run_times": {"this_property": ["Our DFT code, r²SCAN single point (16 atoms, 4×4×4 k-mesh): 9 s on 4 vCPUs (AMD EPYC).", "Our DFT code, HSE06 single point (16 atoms, 4×4×4 k-mesh): 20 s on 16 vCPUs (AMD EPYC).", "Our DFT code, r²SCAN single point with band energies (16 atoms, 4×4×4 k-mesh, bands at 4 k-points): 9 s on 4 vCPUs (AMD EPYC).", "Our DFT code, r²SCAN DFPT Γ-point phonons, permittivity and Born charges with their ground state (16 atoms, 4×4×4 k-mesh, further k-points of its own for the field's response): 19 s on 16 vCPUs (AMD EPYC).", "pydefect, finite-size charge corrections, 12 runs: 2 to 3 s each on 4 vCPUs, summing to 25 s.", "Its runs, timed or not, include those on the perfect crystal, and the semilocal search for the defect's structures."]}}